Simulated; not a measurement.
{"formula": "Fr3AmF8", "space_group": "I4/mmm", "property": "relaxed structure and formation energy", "method": {"name": "r²SCAN", "program": "dft", "known_error": "On compounds of Pa to Cm in our tests, with or without rVV10, it missed over 50 measured formation enthalpies by 0.07 to 0.08 eV per atom and 147 volumes by 2.2% on average."}, "notes": ["DFT took every step of the relaxation. No distortion of lower symmetry was looked for, except any that an order of spins or orbitals brings, so the crystal may be unstable against one.", "The values with spin–orbit coupling rest on a further run, with no atom moved and the spins started along c. All the others leave it out. With Pa to Cm we haven't tested the coupling's effect on the formation energy against measurement, and it can differ much between functionals and between programs.", "The hull is built from a list of measured and predicted phases of these elements, in the same method. Most of those were relaxed by a learned potential and then loosely by DFT, which in a few left the potential's cell as it was.", "The density takes Am's mass number as 243.", "A label such as Fr1 counts that element's sites, in the structure's order.", "Our list of phases has no other structure of this formula, so none was compared.", "Nearly all the compounds of Am and Fr from which the hull is built are copies of like elements' compounds, so a missing competing phase is likelier than usual.", "A partly filled 5f shell has several states in r²SCAN, and a calculation can end in one that is up to 0.1 eV per atom above the lowest, with another gap and another ranking of the magnetic orders. In our tests against measurement, r²SCAN bound trivalent americium too weakly, by about 0.8 eV for each Am atom, and tetravalent by 0.4. So it can make americium divalent where it really isn't.", "The moments on americium are the spins alone, without the orbital moment. In trivalent americium, the usual kind, the orbital moment cancels the spin, so americium may really have no moment.", "Francium and americium have no stable isotopes, so this crystal is radioactive.", "r²SCAN can choose the wrong magnetic order, or give one to a crystal that really has none."], "caution": "Some of these results are doubtful; see the notes after them.", "structure": {"cell": {"a": 6.528, "c": 12.983}, "sites": [["Fr", "2a", 0, 0, 0], ["Fr", "4d", 0, 0.5, 0.25], ["Am", "2b", 0, 0, 0.5], ["F", "16m", 0.1917, 0.1917, 0.401]], "relaxed_in": "r²SCAN", "before_relaxation": {"source": "a guess, made by putting other elements into another crystal's structure, with its cell estimated from like compounds, by learned potentials and a fit to DFT's volumes", "space_group": "I4/mmm", "cell": {"a": 6.513, "c": 12.879}, "sites": [["Fr", "2a", 0, 0, 0], ["Fr", "4d", 0, 0.5, 0.25], ["Am", "2b", 0, 0, 0.5], ["F", "16m", 0.1974, 0.1974, 0.4001]]}}, "values": {"formation_energy_eV_per_atom": -3.062, "energy_above_hull_meV_per_atom": 0, "band_gap_eV": 0.93, "gap_is_direct": false, "least_direct_gap_eV": 0.94, "density_g_per_cm3": 6.39, "volume_Å3_per_atom": 23.05, "magnetic_order": "ferromagnetic", "kind_of_order_is_decided_in_this_method": false, "net_moment_μB_per_formula_unit": 4.0, "formation_energy_with_spin_orbit_eV_per_atom": -3.116, "band_gap_with_spin_orbit_eV": 0.86, "dimensions_of_bonding": 3, "is_polar": false, "nearest_neighbours_Å": {"Am–F": 2.19, "Fr–F": 3.08}, "neighbours": {"Fr1": "8 F at 3.12 Å", "Fr2": "8 F at 3.08 Å", "Am": "8 F at 2.19 Å [AmF₈ cube]", "F": "1 Am at 2.19 Å and 3 Fr (2 at 3.08 and 1 at 3.12 Å)"}, "lowest_mixture_of_other_formulas": [{"formula": "Fr2AmF7", "space_group": "C2/c", "share_of_atoms": 0.833, "formation_energy_eV_per_atom": -3.082, "structure_is_by_analogy": true}, {"formula": "FrF", "space_group": "Fm-3m", "share_of_atoms": 0.167, "formation_energy_eV_per_atom": -2.761, "structure_is_by_analogy": true}], "energy_above_that_mixture_meV_per_atom": -33}, "notes_on_the_results": {"notes": ["The lowest orders that were compared lie within 1 meV per magnetic atom of each other, so in this method the crystal would order only below about 10 K, if at all, unless other pairs of spins couple more strongly.", "The formation energy is relative to bcc Fr (a calculated form, as the solid has never been made), distorted double hcp Am (antiferromagnetic in r²SCAN, unlike the real metal) and F₂ molecules.", "The relaxed crystal is itself among the listed phases, one built by analogy with a form of Na₃UF₈.", "The magnetic order is undecided, since the lowest states are too close to rank with confidence.", "The band gap is indirect, from Γ to a point near k = (0.25, 0.25, 0). Both edges of the gap belong to the majority spin. The least direct gap within one spin lies at a point near k = (0.23, 0.23, 0). r²SCAN puts the filled 5f levels of americium too high and the empty ones too low, so the real gap may be much wider than r²SCAN's, as it was by 1.5 to 2 eV in our tests of three dioxides. Here k is in the reciprocal axes of the conventional cell."]}, "run_times": {"relaxation_and_ground_state": ["r²SCAN single point, 5 runs (12 atoms, spin-polarised): from 43 s (75 k-points, light settings) to 98 s (147 k-points) on 4 vCPUs (Intel Xeon), summing to 5.6 min.", "r²SCAN single point, 7 runs (24 atoms, 64 k-points, spin-polarised): from 32 s to 94 s (both of those: light settings) on 16 vCPUs (Intel Xeon), summing to 6.8 min.", "r²SCAN relaxation (12 atoms, 75 k-points, spin-polarised, 5 steps): 74 s on 16 vCPUs (Intel Xeon).", "r²SCAN single point with band energies, 2 runs (12 atoms, 128 k-points, spin-polarised): 19 s (bands at 20 k-points) and 28 s (bands at 62 k-points) on 16 vCPUs (Intel Xeon).", "r²SCAN single point with band energies, 2 runs (12 atoms, spin-polarised): 83 s (75 k-points, bands at 15 k-points) and 1.8 min (128 k-points, bands at 11 k-points) on 4 vCPUs (Intel Xeon).", "r²SCAN+SOC single point with band energies (12 atoms, 75 k-points, bands at 15 k-points): 1.9 min on 16 vCPUs (Intel Xeon).", "Together these used 3.4 vCPU-hours."]}}